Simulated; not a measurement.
{"formula": "PdF5", "space_group": "C2/c", "property": "phonon spectrum", "method": {"name": "harmonic phonons by finite displacements in r²SCAN+rVV10", "program": "The DFT code for the forces and phonopy 4.13 for the interpolation, with our own scripts for the force constants and sums", "known_error": "In our tests of r²SCAN on magnetic insulators, mostly with a U, the highest optical frequency at Γ, without any longitudinal shift, was typically 1% from the measured one and at worst 35% (17 crystals), and the entropy, which lacks the spins' part, up to 22% too low (4)."}, "notes": ["The force constants are from frozen waves at 6 distinct wavevectors, on a superlattice that is at least 9 Å across. The softest waves were calculated again with more k-points.", "The band gap in r²SCAN+rVV10 is too small for Born charges, so the LO–TO splitting is left out near Γ, and the top of each band of modes may be too low. So may the highest frequency, and any gap between the bands may be too wide or not be real.", "The sums over the modes are given whether or not the crystal survives to each temperature, and leave out anharmonicity, thermal expansion and the spins' part.", "An instability between the calculated wavevectors could be missed, as could a weak one to a uniform strain.", "The Debye temperature is that of a Debye spectrum with the same mean frequency, and can lie far from the usual one, which rests on the sound waves.", "The dispersion's lines are in the reciprocal axes of the conventional cell, and run from Γ up to the wave that doubles the primitive cell. A point with * is interpolated, which is least sure for the lowest branches, and can make a real mode imaginary. On a superlattice under 10 Å across, a low mode with * can be off by half or more, as one was in our test of HfVGe. Without the LO–TO splitting, its longitudinal modes may be too low at ζ = 0, and any interpolated point is less sure.", "Wavevectors q are in the reciprocal axes of the conventional cell.", "The remaining notes are on the crystal's structure and ground state.", "Without a U, the gap in r²SCAN+rVV10 of a compound with moments on an open d shell can be several times too narrow.", "r²SCAN+rVV10 can choose the wrong magnetic order, or give one to a crystal that really has none."], "caution": "Some of these results are doubtful; see the notes after them.", "structure": {"cell": {"a": 9.327, "b": 4.782, "c": 7.022, "beta": 112.01}, "sites": [["Pd", "4a", 0, 0, 0], ["F", "4e", 0, 0.1798, 0.25], ["F", "8f", 0.0941, 0.319, 0.9497], ["F", "8f", 0.1934, 0.1514, 0.6448]], "relaxed_in": "r²SCAN+rVV10", "starting_structure": "a calculated one from the Alexandria database"}, "values": {"has_imaginary_modes": false, "highest_frequency_cm-1": 676, "optical_frequencies_at_gamma_cm-1": [90, 97, 106, 113, 114, 146, 165, 178, 182, 220, 231, 232, 238, 245, 260, 263, 272, 276, 283, 287, 332, 377, 499, 526, 558, 574, 575, 586, 594, 646, 655, 659, 669], "frequencies_at_zone_boundary_cm-1": {"q = (0, 0, 1/2)": [45, 45, 55, 55, 112, 112, 131, 131, 150, 150, 158, 158, 224, 224, 235, 235, 255, 255, 266, 266, 282, 282, 305, 305, 437, 437, 557, 557, 575, 575, 591, 591, 650, 650, 664, 664], "q = (1, 0, 0)": [46, 55, 74, 75, 85, 93, 106, 129, 138, 138, 172, 187, 226, 227, 229, 237, 258, 259, 269, 270, 274, 277, 291, 332, 377, 497, 526, 558, 574, 574, 588, 589, 646, 660, 665, 676], "q = (1/2, 1/2, 0)": [48, 55, 74, 78, 88, 104, 110, 112, 128, 154, 160, 183, 228, 230, 233, 237, 251, 266, 267, 272, 273, 283, 294, 332, 377, 495, 526, 557, 574, 575, 586, 591, 652, 658, 664, 674], "q = (1, 0, 1/2)": [57, 57, 60, 60, 110, 110, 131, 131, 141, 141, 158, 158, 228, 228, 238, 238, 252, 252, 271, 271, 274, 274, 308, 308, 437, 437, 557, 557, 575, 575, 588, 588, 653, 653, 671, 671], "q = (1/2, 1/2, 1/2)": [58, 71, 74, 77, 88, 100, 130, 136, 136, 145, 148, 152, 228, 231, 233, 238, 255, 258, 268, 273, 273, 284, 306, 310, 435, 436, 557, 557, 574, 575, 586, 590, 654, 660, 664, 670]}, "dispersion_cm-1": {"(ζ, 0, 0)": {"ζ = 0": [0, 0, 0, 90, 97, 106, 113, 114, 146, 165, 178, 182, 220, 231, 232, 238, 245, 260, 263, 272, 276, 283, 287, 332, 377, 499, 526, 557, 574, 575, 586, 594, 645, 655, 659, 669], "ζ = 1/2*": [32, 35, 53, 87, 93, 96, 107, 125, 141, 153, 173, 185, 221, 232, 235, 237, 251, 259, 267, 270, 276, 280, 288, 332, 377, 498, 526, 558, 574, 574, 588, 590, 646, 658, 667, 668], "ζ = 1": [46, 55, 74, 75, 85, 93, 106, 129, 138, 138, 172, 187, 226, 227, 229, 237, 258, 259, 269, 270, 274, 277, 291, 332, 377, 497, 526, 558, 574, 574, 588, 589, 646, 660, 665, 676]}, "(0, ζ, 0)": {"ζ = 0": [0, 0, 0, 90, 97, 106, 113, 114, 146, 165, 178, 182, 220, 231, 232, 238, 245, 260, 263, 272, 276, 283, 287, 332, 377, 499, 526, 557, 574, 575, 586, 594, 645, 655, 659, 669], "ζ = 1/2*": [43, 55, 73, 80, 90, 105, 106, 115, 131, 150, 159, 185, 229, 230, 233, 236, 252, 262, 269, 269, 279, 280, 294, 332, 377, 495, 526, 557, 574, 575, 587, 590, 653, 659, 666, 670], "ζ = 1": [46, 55, 74, 75, 85, 93, 106, 129, 138, 138, 172, 187, 226, 227, 229, 237, 258, 259, 269, 270, 274, 277, 291, 332, 377, 497, 526, 558, 574, 574, 588, 589, 646, 660, 665, 676]}, "(0, 0, ζ)": {"ζ = 0": [0, 0, 0, 90, 97, 106, 113, 114, 146, 165, 178, 182, 220, 231, 232, 238, 245, 260, 263, 272, 276, 283, 287, 332, 377, 499, 526, 557, 574, 575, 586, 594, 645, 655, 659, 669], "ζ = 1/4*": [20, 25, 64, 74, 88, 110, 113, 128, 149, 163, 169, 170, 219, 230, 234, 236, 248, 261, 263, 270, 279, 283, 290, 323, 395, 480, 538, 562, 574, 575, 587, 593, 647, 654, 661, 668], "ζ = 1/2": [45, 45, 55, 55, 112, 112, 131, 131, 150, 150, 158, 158, 224, 224, 235, 235, 255, 255, 266, 266, 282, 282, 305, 305, 437, 437, 557, 557, 575, 575, 591, 591, 650, 650, 664, 664]}}, "density_of_states": {"bin_width_cm-1": 40, "percent_of_modes": [1, 9, 9, 10, 3, 11, 14, 6, 2, 2, 1, 2, 1, 4, 13, 0, 11]}, "mean_frequency_cm-1": 316, "mean_frequency_by_element_cm-1": {"Pd": 270, "F": 326}, "debye_temperature_of_the_mean_frequency_K": 607, "widest_gap_cm-1": 51, "branch_groups": [{"branches": 12, "range_cm-1": [0, 187], "kinetic_energy_percent": {"F": 73, "Pd": 27}}, {"branches": 12, "range_cm-1": [219, 332], "kinetic_energy_percent": {"F": 90}}, {"branches": 2, "range_cm-1": [377, 499], "kinetic_energy_percent": {"F": 85, "Pd": 15}}, {"branches": 2, "range_cm-1": [526, 563], "kinetic_energy_percent": {"F": 89, "Pd": 11}}, {"branches": 2, "range_cm-1": [574, 576], "kinetic_energy_percent": {"F": 100}}, {"branches": 2, "range_cm-1": [586, 594], "kinetic_energy_percent": {"F": 100}}, {"branches": 4, "range_cm-1": [645, 676], "kinetic_energy_percent": {"F": 72, "Pd": 28}}], "zero_point_energy_meV_per_atom": 58.9, "vibrational_free_energy_meV_per_atom": {"50 K": 58, "100 K": 56, "200 K": 44, "298 K": 23, "600 K": -77, "1000 K": -266}, "vibrational_entropy_J_per_K_mol_atoms": {"50 K": 2.5, "100 K": 7.3, "200 K": 16.4, "298 K": 23.6, "600 K": 39.0, "1000 K": 51.2}, "isochoric_heat_capacity_J_per_K_mol_atoms": {"50 K": 4.4, "100 K": 9.8, "200 K": 16.5, "298 K": 19.9, "600 K": 23.4, "1000 K": 24.4}, "isochoric_specific_heat_at_298_K_J_per_g_K": 0.593, "mean_on_site_force_constant_N_per_m": {"Pd": 782, "F": 162}, "rms_displacement_along_one_axis_at_298_K_Å": {"Pd": 0.104, "F": 0.139}, "rms_displacement_along_one_axis_at_0_K_Å": {"Pd": 0.037, "F": 0.067}, "rms_displacement_by_axis_at_298_K_Å": {"Pd": {"a": 0.112, "b": 0.112, "c": 0.079}, "F": {"a": 0.145, "b": 0.141, "c": 0.129}}}, "ground_state": {"method": "r²SCAN+rVV10", "program": "dft", "energy_above_hull_meV_per_atom": 34, "magnetic_order": "ferromagnetic"}, "notes_on_the_results": {"notes": ["With so small a gap the electrons are smeared by 0.15 eV, as a metal's are, which can put some of them across it.", "The zone's boundary is listed only where a wave doubles the cell. The softest mode there has 53% of its kinetic energy on F and 47% on Pd. F moves furthest.", "The displacements are rough, since they rest on long waves that slide layers, chains or molecules past one another.", "The forces are those of its calculated ferromagnetic order at 0 K."]}, "run_times": {"this_property": ["r²SCAN+rVV10 single point, 101 runs (spin-polarised): from 27 s (12 atoms, 504 k-points) to 2.2 min (24 atoms, 480 k-points) on 16 vCPUs, summing to 1.9 h.", "phonopy, phonon spectrum and thermal properties from given force constants (12 atoms): 2 s on 4 vCPUs (AMD EPYC).", "phonopy, phonon density of states from given force constants (12 atoms): 1 s on 4 vCPUs (AMD EPYC).", "phonopy, phonon dispersion from given force constants (12 atoms): 2 s on 4 vCPUs (AMD EPYC).", "Together these used 30 vCPU-hours."]}}